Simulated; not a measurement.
{"formula": "Mn7O12", "space_group": "Im-3", "property": "band gap", "method": {"name": "HSE06, without phonons or spin–orbit coupling", "program": "dft", "known_error": "In our tests HSE06 and r²SCAN disagreed on which magnets are half-metals, as on Co₂MnSi and Co₂FeSi, and we have no test of one spin's gap against measurement."}, "notes": ["HSE06 exaggerates a metal's splitting of the spins, and can make a half-metal of one that really has no such gap, or no moments.", "The calculation keeps the crystal's symmetry, so it could miss a gap that needs orbitals or charges to order, or atoms to pair.", "The remaining notes are on the crystal's structure and ground state.", "r²SCAN+U can choose the wrong magnetic order, or give one to a crystal that really has none."], "caution": "The crystal's structure or ground state is in some doubt; see the notes after the results.", "values": {"band_gap_eV": 0.0, "gap_of_one_spin_eV": 3.78, "sizes_of_the_largest_moments_within_atomic_spheres_μB": {"Mn": 3.36}}, "structure": {"cell": {"a": 7.247}, "sites": [["Mn", "6b", 0, 0.5, 0.5], ["Mn", "8c", 0.25, 0.25, 0.25], ["O", "24g", 0, 0.1881, 0.3148]], "relaxed_in": "r²SCAN+U (U = 1.7 eV on Mn)", "starting_structure": "a calculated one from the Materials Project"}, "ground_state": {"method": "r²SCAN+U", "program": "dft", "energy_above_hull_meV_per_atom": 41, "band_gap_eV": 0.0, "magnetic_order": "ferromagnetic", "kind_of_order_is_decided_in_this_method": false}, "notes_on_the_results": {"notes": ["It is a half-metal in HSE06: the minority spin has a gap of 3.78 eV, with the Fermi level about 2.2 eV above the gap's lower edge.", "In r²SCAN+U it is a half-metal too.", "The remaining notes are on the crystal's structure and ground state.", "The crystal comes out as a metal with its U, which suits insulators: a U favours moments, and an order of charges or orbitals that would open a gap can be missed."]}, "run_times": {"this_property": ["HSE06 single point with band energies, 2 runs (19 atoms, 5×5×5 k-mesh, bands at 5 k-points, spin-polarised): 51 to 96 s each on 16 vCPUs (AMD EPYC).", "PBEsol+U single point, 6 runs (19 atoms, 3×3×3 k-mesh, spin-polarised): 6 to 10 s each on 4 vCPUs (AMD EPYC), summing to 49 s.", "PBEsol+U search for the lowest filling of the orbitals (19 atoms, 3×3×3 k-mesh, spin-polarised, light settings): 9 s on 4 vCPUs (AMD EPYC).", "Together these used 43 vCPU-minutes."]}}